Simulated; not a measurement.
{"formula": "YAg3Te3", "space_group": "R-3", "property": "Bader charges", "method": {"name": "r²SCAN+rVV10, with Bader's analysis of the density", "program": "our DFT code", "known_error": "In our tests on over 100 crystals, our DFT code's and VASP's mean charges of an element differed by 0.01 e in the median, and by about 0.3 e at most, in perchlorates, where our DFT code's match a calculation with all the electrons."}, "notes": ["A Bader charge is not an oxidation state: in a salt it's usually smaller, and in an alloy it also counts how the atoms share the space.", "Our own script averages the atoms' charges, and gives any maximum of the density on a bond between two like atoms of a non-metal or metalloid to those atoms.", "The values leave out spin–orbit coupling.", "The remaining notes are on the crystal's structure and ground state.", "r²SCAN+rVV10 puts Cu's and Ag's filled d levels too high, so such a compound's gap is typically 0.6 to 1.1 eV too narrow, and can close.", "With spin–orbit coupling a gap in r²SCAN+rVV10 is usually too narrow, so it needn't be nearer the real one than the gap without."], "values": {"mean_charges_e": {"Ag": 0.15, "Y": 1.84, "Te": -0.76}, "mean_basin_volumes_Å3": {"Ag": 21.5, "Y": 16.5, "Te": 36.2}}, "structure": {"cell": {"a": 7.726, "c": 21.998}, "sites": [["Ag", "18f", 0.0058, 0.3626, 0.3693], ["Y", "6c", 0, 0, 0.1677], ["Te", "18f", 0.0007, 0.3187, 0.5734]], "relaxed_in": "r²SCAN+rVV10", "starting_structure": "a calculated one from the Open Quantum Materials Database"}, "ground_state": {"method": "r²SCAN+rVV10", "program": "our DFT code", "energy_above_hull_meV_per_atom": 11, "magnetic_order": "none"}, "run_times": {"this_property": ["Our DFT code, r²SCAN+rVV10 single point with Bader charges (14 atoms, 100 k-points): 17 s on 16 vCPUs (AMD EPYC)."]}}